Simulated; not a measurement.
{"material": "amorphous Al₇₀Ta₁₉Si₁₁ oxide", "family": "silicate, aluminate and oxynitride glasses", "design": {"Al": 70, "Mg": 0, "Sr": 0, "La": 0, "Y": 0, "Sc": 0, "Ta": 19, "Ti": 0, "nitrogen": 0}, "nominal_atomic_percent": {"Al": 25.5, "Ta": 6.92, "Si": 4.01, "O": 63.57}, "method": "A learned potential (a NEP fitted to r²SCAN) cooled 16 melts of about 401 atoms from 3291 K at 7 K/ps in LAMMPS. Anions were kept from pairing in the melts, and any percentage of N in the name is of the anions. The densities and neighbours are the potential's, at 300 K, over the 16 that stayed amorphous. The mean coordination counts the anions around a cation, which lie within 2.4 Å of Al, 2.1 Å of Si and 2.6 Å of Ta. The neighbours are counted in the same way. The rest are means over small cells, which the potential quenched faster. r²SCAN in the DFT code relaxed the atoms without spin, in a cell whose volume the potential had set, and HSE06 was run on the result. A gap lies between a cell's highest filled and lowest empty levels at Γ, so tail and defect states count. The formation energy is from the elements' crystals and O₂ and N₂ molecules, with no correction. The quench is many orders of magnitude faster than any real melt's, and the glass has no hydrogen or pores, so a deposited film may be denser or lighter. This composition may crystallise or unmix when it is really melted.", "check_against_measurements": {"summary": "This method's density was compared with 56 measurements on bulk silicate, aluminate and oxynitride glasses, of which 23 were new after the potential's last refit. It was 4% low on average and 11% low at worst, in the only glass with Ta, and a change between two glasses was off by 3.7% (root mean square). Only one glass had Ti, and every one with nitrogen also had Mg, Sr, Sc, Y or La. The number density is the same quantity over the known mean mass, so it has the same errors. No deposited film was compared, and nor was any gap, formation energy or coordination number.", "properties": {"density": {"bar": "met", "least_change_taken_as_resolved": "8%"}, "number density": {"bar": "met", "least_change_taken_as_resolved": "8%"}}}, "density_g_per_cm3": {"mean": 4.034, "standard_error": 0.016}, "atoms_per_nm3": {"mean": 79.122, "standard_error": 0.32}, "mean_coordination": {"mean": 4.619, "standard_error": 0.012}, "formation_energy_ev_per_atom": {"mean": -3.048, "standard_error": 0.007}, "r2scan_gap_ev": {"mean": 3.961, "standard_error": 0.113}, "hse06_gap_ev": {"mean": 5.136, "standard_error": 0.116}, "each_glass_density_g_per_cm3": [4.051, 4.04, 3.88, 3.983, 4.055, 4.099, 4.009, 4.065, 4.114, 4.125, 4.046, 3.996, 4.004, 4.117, 3.985, 3.968], "neighbours": {"Al": {"O": {"number": 4.462, "distance_angstrom": 1.823}}, "Si": {"O": {"number": 4.016, "distance_angstrom": 1.634}}, "Ta": {"O": {"number": 5.547, "distance_angstrom": 1.994}}}, "small_cells": {"asked": 6, "relaxed": 6, "with_hse06": 6, "whose_relaxation_ended_early": 0, "with_crystalline_order": 0}, "run_times": ["a learned potential's quench at 7 K/ps in LAMMPS, 4 melts to a run, 4 runs (400 to 401 atoms): 3,744 to 4,257 s each on 4 vCPUs (AMD EPYC).", "a learned potential's quench of 6 small cells in LAMMPS (80 atoms): 291 s on 4 vCPUs (AMD EPYC).", "r²SCAN relaxation, 6 runs (79 to 82 atoms): 19 to 78 s each on 16 vCPUs (AMD EPYC, Intel Xeon).", "r²SCAN single point, 6 runs (79 to 82 atoms): 6 to 15 s each on 16 vCPUs (AMD EPYC, Intel Xeon).", "HSE06 single point, 6 runs (79 to 82 atoms): 11 to 54 s each on 16 vCPUs (AMD EPYC, Intel Xeon)."]}